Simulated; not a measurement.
{"formula": "BaSrPdO3", "space_group": "Imm2", "property": "dielectric response", "method": {"name": "r²SCAN perturbation theory, at 0 K", "program": "dft", "known_error": "In our tests against measurements, in r²SCAN, electronic permittivities over 5, in transition metals' compounds, were typically 16% too high (12 crystals), and static ones under 20 in those compounds were 13% off (10, mostly measured at room temperature)."}, "notes": ["In our tests on crystals that have gaps under 1.5 eV and no Pb or Bi, the electronic permittivity was up to 40% off.", "The indices and the reflectance, at normal incidence, hold well below the gap and above the vibrations, and the polarisability is by Clausius and Mossotti's relation. A single permittivity is a mean over directions, and the single index and the reflectance follow from the mean electronic permittivity. The principal indices are listed lowest first, and the birefringence is their spread.", "Tensors have x along a and y in the plane of a and b, and a Born tensor is that of the atom at its site's listed position, with a row for each direction of the field. An element's sites are numbered in the structure's order.", "The listed frequencies are harmonic, at Γ and transverse, with each degenerate set given once. Stability away from Γ wasn't calculated.", "The static permittivity is for a cell that keeps its shape, so it leaves out any part from a piezoelectric strain."], "caution": "Some of these results are doubtful; see the notes after them.", "structure": {"cell": {"a": 3.7, "b": 4.05, "c": 13.061}, "sites": [["Ba", "2a", 0, 0, 0], ["Sr", "2a", 0, 0, 0.2926], ["Pd", "2a", 0, 0, 0.6457], ["O", "2a", 0, 0, 0.486], ["O", "2a", 0, 0, 0.8016], ["O", "2b", 0, 0.5, 0.6596]], "relaxed_in": "r²SCAN", "starting_structure": "a calculated one, made by putting other elements into a structure from the Materials Project or the Crystallography Open Database and relaxing it with the learned potential PET-OMat"}, "values": {"static_permittivity": 16.8, "electronic_permittivity": 5.39, "ionic_permittivity": 11.4, "refractive_index": 2.32, "principal_refractive_indices": [2.109, 2.317, 2.521], "birefringence": 0.412, "reflectance_below_the_gap": 0.158, "electronic_polarisability_Å3_per_formula_unit": 13.9, "static_permittivity_tensor": [[20.2, 0, 0], [0, 16.7, 0], [0, 0, 13.4]], "electronic_permittivity_tensor": [[4.45, 0, 0], [0, 6.36, 0], [0, 0, 5.37]], "born_charges_e": [{"site": "Ba", "mean": 2.84, "tensor": [[2.91, 0, 0], [0, 2.67, 0], [0, 0, 2.92]]}, {"site": "Sr", "mean": 2.59, "tensor": [[2.69, 0, 0], [0, 2.32, 0], [0, 0, 2.76]]}, {"site": "Pd", "mean": 1.48, "tensor": [[-0.67, 0, 0], [0, 2.82, 0], [0, 0, 2.27]]}, {"site": "O1", "mean": -2.36, "tensor": [[-1.96, 0, 0], [0, -1.92, 0], [0, 0, -3.19]]}, {"site": "O2", "mean": -2.22, "tensor": [[-1.6, 0, 0], [0, -1.65, 0], [0, 0, -3.43]]}, {"site": "O3", "mean": -2.32, "tensor": [[-1.37, 0, 0], [0, -4.25, 0], [0, 0, -1.34]]}], "infrared_active_frequencies_cm-1": [53, 101, 102, 122, 162, 169, 184, 203, 252, 266, 319, 319, 429, 517, 555], "permittivity_that_each_adds": [3.24, 0.04, 0.18, 2.22, 1.0, 0.0, 0.25, 0.72, 1.12, 0.04, 0.32, 0.49, 1.04, 0.09, 0.66], "other_optical_frequencies_cm-1": [], "highest_polar_longitudinal_frequency_cm-1": 645}, "ground_state": {"method": "r²SCAN", "program": "dft", "energy_above_hull_meV_per_atom": 15, "magnetic_order": "none"}, "notes_on_the_results": {"notes": ["The k-mesh may be coarse for the vibrations. It wasn't refined further, since a small error in their forces would change the static permittivity by under 4%.", "The least direct gap is only 0.95 eV in r²SCAN, whose gaps are usually too narrow, so the electronic permittivity and the figures that grow with it may be too large. In our tests r²SCAN's ε∞ was 7% above measurement in GaAs, but 29% in Cu₂O, whose band edge has d states.", "Of the 11.4 that the ions add to the mean permittivity, 3.24 comes from the vibration at 53 cm⁻¹ (kinetic energy 38% Pd, 34% O and 26% Sr), 2.22 from that at 122 cm⁻¹ (46% Pd, 20% Ba, 19% Sr and 14% O) and 1.12 from that at 252 cm⁻¹ (88% O). The polar vibrations' mean frequency, weighted by what each adds and taken over inverse squares, is 89 cm⁻¹.", "The lowest optical vibration's kinetic energy is 38% Pd, 34% O and 26% Sr, and the highest one's 87% O and 13% Pd.", "The remaining notes are on the crystal's structure and ground state.", "In our tests on compounds of Rh, Ir, Pd, Pt or Au with oxygen or a halogen, so narrow a gap in r²SCAN was typically 45 to 65% narrower than HSE06's, which may itself be too wide."]}, "run_times": {"this_property": ["r²SCAN DFPT Γ-point phonons, permittivity and Born charges with their ground state (6 atoms, 240 k-points, further k-points of its own for the field's response): 41 s on 16 vCPUs (AMD EPYC)."]}}